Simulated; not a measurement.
{"formula": "Na2CaHgF8", "space_group": "P2/m", "property": "band gap", "method": {"name": "HSE06, without phonons or spin–orbit coupling, but for the values that name the coupling", "program": "dft", "known_error": "We have no test on such magnets, and in our tests on 44 magnetic insulators of 3d metals HSE06 missed the measured gap by 0.7 eV on average."}, "notes": ["Whether the gap is direct is judged in the zone of the magnetic cell, which is twice as large as the crystal's primitive cell and folds its bands.", "That is with the moments along c, and is only an estimate, since a magnet's band edges may be other states in the two methods.", "The remaining notes are on the crystal's structure and ground state.", "r²SCAN can choose the wrong magnetic order, or give one to a crystal that really has none."], "caution": "The crystal's structure or ground state is in some doubt; see the notes after the results.", "values": {"band_gap_eV": 0.94, "gap_type": "indirect", "least_direct_gap_eV": 0.98, "band_gap_with_spin_orbit_eV": 0.94, "sizes_of_the_largest_moments_within_atomic_spheres_μB": {"Hg": 0.52, "F": 0.25}}, "structure": {"cell": {"a": 3.906, "b": 7.488, "c": 5.449, "beta": 94.89}, "sites": [["Na", "2i", 0, 0.2423, 0], ["Ca", "1g", 0.5, 0, 0.5], ["Hg", "1h", 0.5, 0.5, 0.5], ["F", "2m", -0.0071, 0, 0.2578], ["F", "2n", 0.054, 0.5, 0.2616], ["F", "4o", 0.4553, 0.2699, 0.7324]], "relaxed_in": "r²SCAN", "starting_structure": "a calculated one from the Alexandria database"}, "ground_state": {"method": "r²SCAN", "program": "dft", "energy_above_hull_meV_per_atom": 53, "band_gap_eV": 0.09, "band_gap_with_spin_orbit_eV": 0.1, "magnetic_order": "antiferromagnetic", "kind_of_order_is_decided_in_this_method": false}, "notes_on_the_results": {"notes": ["Spin–orbit coupling doesn't change the gap in r²SCAN on this structure, and so is taken not to change HSE06's.", "The coupling changes the ground state's gap by at most a third, and on average narrows its direct gaps by under a third of the least one, so the bands are taken not to be inverted by it.", "The remaining notes are on the crystal's structure and ground state.", "The magnetic order is undecided, since the lowest states are too close to rank with confidence."]}, "run_times": {"this_property": ["HSE06 single point with band energies, 2 runs (24 atoms, 30 k-points, spin-polarised): 63 s (bands at 7 k-points) and 93 s (bands at 11 k-points) on 16 vCPUs (Intel Xeon)."]}}